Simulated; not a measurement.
{"formula": "Ba2GeF8", "space_group": "C2/m", "property": "point defect", "of": {"defect": "Ge vacancy"}, "method": {"name": "r²SCAN supercell at one k-point, searched from several starting structures in PBEsol, corrected for its size, and set against HSE06's band edges", "program": "VASP 6.6.1, with our DFT code for the band edges and the permittivity, and pydefect 0.10.1 for the correction"}, "notes": ["Charges from +4 to −4 were calculated, in a supercell of 55 atoms whose images lie 10.2 Å apart. There, at one mean-value k-point, away from Γ, VASP relaxed 45 defect structures with PBEsol, and then, with r²SCAN, the best at each charge that the defect held. A relaxation stops, often at its first step in the second functional, once it is predicted to gain under 4 meV more in the first or 8 meV in the second, and that gain is counted. One that runs out of steps may have up to 50 meV left. The size correction (after Kumagai and Oba) uses a static permittivity of 7.8 to 15.1 by axis.", "Only the nearest neighbours are listed, so longer bonds may be left out.", "The remaining notes are on the crystal's structure and ground state.", "The gap of a halide in r²SCAN is typically 25 to 35% too narrow, by our tests."], "caution": "Some of these results are doubtful; see the notes after them.", "structure": {"cell": {"a": 6.27, "b": 15.02, "c": 4.662, "beta": 130.12}, "sites": [["Ba", "4g", 0, 0.339, 0], ["Ge", "2a", 0, 0, 0], ["F", "4h", 0, 0.2421, 0.5], ["F", "4i", 0.2245, 0, 0.8837], ["F", "8j", 0.2138, 0.0869, 0.3311]], "relaxed_in": "r²SCAN", "starting_structure": "a calculated one from the Alexandria database"}, "values": {"stable_charges": null, "transition_levels": null, "formation_energy_with_fermi_level_at_valence_band_top_eV": null, "formation_energy_with_fermi_level_in_mid_gap_eV": null}, "ground_state": {"method": "r²SCAN", "program": "our DFT code", "energy_above_hull_meV_per_atom": 19, "magnetic_order": "none"}, "notes_on_the_results": {"notes": ["The band edges are HSE06's, by our DFT code, 8.5 eV apart. Aligned by the mean electrostatic potential, HSE06's valence-band top lies 1.05 eV below r²SCAN's, and its conduction-band bottom 0.44 eV above r²SCAN's, whose gap is 7.01 eV with the supercell's settings. Unless it is said below, a deep level stays put while those edges move, so its depth changes by that edge's shift.", "The defect's levels aren't settled, since at a charge of 0, −1 and −3 a run didn't finish or didn't settle, and at a charge of +3, +2, −2 and −4 the whole cell rearranged. Started from the same rearrangement, the perfect supercell gains nothing that matters in PBEsol, so the rearrangement is the defect's own, and reaches too far for this cell.", "The study goes on without counting those runs of the defect, so none of the numbers below is settled. That leaves no calculated state at a charge of +3, +2, −1, −3 and −4, though one there may be stable. It may lie far lower, so any formation energy below may be far too high, and any charge beyond those that were calculated is a guess. As the Fermi level rises through the gap, the defect's charge goes from +1 to 0, then −2. (+1/0) lies 1.00 eV above the valence-band top and 7.50 eV below the conduction-band bottom. (0/−2) isn't settled: at a charge of −1, a state that holds its hole may be missing. Whatever that state's energy, the charges 0 and −2 cross 2.83 eV above the valence-band top and 5.67 eV below the conduction-band bottom. The charge of 0 may not be stable at all, since the state at a charge of −1 may lie lower.", "At a charge of −2, one F atom nearby moves 2.2 Å, and then has 1 F at 1.74 Å, while 3 other F atoms move 1.4 to 1.5 Å, and two F have formed a bond of 1.64 Å. At a charge of 0, one F atom nearby moves 1.6 Å, and then has 2 F at 1.68 to 1.73 Å, while 3 other F atoms move 1.2 to 1.6 Å, and 4 atoms have between them formed 2 F–F bonds of 1.68 Å. At a charge of +1, with one unpaired electron and 94% of the atoms' spin on two F, one F atom nearby moves 1.6 Å, into the empty site, and then has 2 F at 1.70 to 1.73 Å, while 3 other F atoms move 1.1 to 1.5 Å, and 4 atoms have between them formed 2 F–F bonds of 1.58 to 1.70 Å.", "Formation energy, not settled: 1.71 eV with the Fermi level in mid-gap (3.55 eV at the valence-band top and −6.79 eV at the conduction-band bottom), under the conditions of growth that favour the defect most, with a chemical potential, counted from the element at 0 K, of −10.05 eV for Ge, in equilibrium with F₂ gas at 1000 K and 1 bar, solid BaF₂ from the Materials Project and solid BaGeF₆ from the Materials Project. Under the conditions that favour it least, it costs 10.05 eV more. Where the energy is below zero, the defect would form until it had moved the Fermi level. These energies put the crystal 19 meV per atom above its competing phases of other formulas, which is within the functional's error, so it is taken as level with them, which narrows the chemical potentials' range or fixes them.", "At a charge of +1 the defect can capture an electron from the conduction-band bottom, which frees 7.50 eV. Its luminescence isn't settled, since its levels aren't, so these numbers are only for information. The atoms then rearrange, by 15.3 amu^½ Å in mass-weighted distance, and give 3.03 eV to phonons, so the emission peaks at 4.47 eV. Of that relaxation, 0.62 eV is the correction for the cell's size, mostly for the ions' polarisation beyond it. The motion and its forces are only those within the cell. An atom moves by 1.5 Å or more, so that distance is too long if a like site lies nearer. By the forces that set off that motion, the phonons' mean energy is 33 meV, and so the Huang–Rhys factor is 90. That makes the band 0.75 eV wide at half its height in the cold, and 0.99 eV at 300 K. The two states' parabolas cross 1.7 eV up, which is the classical barrier to capture without light. Any error in HSE06's gap passes into these energies.", "At a charge of +3, +2, +1, 0, −2 and −4 at least one starting structure didn't settle, or rearranged the whole cell, and is left out. At a charge of −2 or above, the vacancy's holes can bond the anions around it in many ways. So further starting structures brought those anions together, or moved one towards the empty site. The most promising new structures, if any, were also relaxed in r²SCAN, and count where it finds them clearly lower. A still lower one isn't ruled out. Not every starting structure settled in the search for a distortion that traps a hole at a charge of −2, so a lower state at a charge of −1 may have been missed.", "These further numbers aren't settled. States at a charge of +2 and −4 aren't counted, since the whole cell rearranged. If they are counted, then by r²SCAN's own states, at +2, +1, 0, −2 and −4, (+2/+1) lies 0.46 eV above the valence-band top, and (−2/−4) lies 4.09 eV above the valence-band top. The formation energy in mid-gap is then 1.39 eV, under the conditions of growth that favour the defect most. At a charge of −1 the search for a trapped hole found one that is bound by 3.85 eV, but its level reached the gap's other edge, where this method can't follow it. The distortion that traps the hole costs 1.22 eV, so that its light would peak at 3.42 eV. With a calculated band mass of 7.1 free-electron masses, a hydrogen-like model would bind the hole at a charge of −1 by roughly 3.9 eV, though it doesn't hold for so tight an orbit."], "on_the_method": {"known_error": "This sort of defect wasn't checked systematically, but donors' levels deeper than 0.1 eV were 0.4 eV from measured ones on average, and anion vacancies' 0.6 eV; formation energies were 0.5 eV off for Schottky and Frenkel pairs, nearly all in halides, and a like calculation of neutral oxygen vacancies was 0.8 eV off."}}, "run_times": {"this_property": ["Our DFT code, r²SCAN single point (11 atoms, 60 k-points): 16 s on 4 vCPUs (Intel Xeon).", "Our DFT code, HSE06 single point with band energies (11 atoms, 32 k-points, bands at 1 k-point): 37 s on 16 vCPUs (Intel Xeon).", "Our DFT code, r²SCAN single point with band energies (11 atoms, 135 k-points, bands at 4 k-points): 24 s on 4 vCPUs (Intel Xeon).", "Our DFT code, r²SCAN DFPT Γ-point phonons, permittivity and Born charges with their ground state (11 atoms, 60 k-points, further k-points of its own for the field's response): 14 s on 16 vCPUs (Intel Xeon).", "pydefect, finite-size charge corrections, 49 runs: 1 to 4 s each on 4 vCPUs, summing to 95 s.", "Its runs, timed or not, include those on the perfect crystal, and any on an element, but not those behind its hull of competing phases."]}}